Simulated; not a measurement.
{"formula": "Zr5AgGe3", "space_group": "P6_3/mcm", "property": "optical response and colour of a metal", "method": {"name": "r²SCAN", "program": "dft", "known_error": "In our tests on 21 metals, its reflectance near 633 nm missed the measured one by 4 percentage points in the median, but by 19 to 28 in copper, TiN and AuAl₂, and in an earlier test by 38 in VN."}, "notes": ["The spectrum is that of independent particles, without local fields or spin–orbit coupling. The free electrons' damping isn't calculated, but taken as 0.1 eV. The transitions between bands are smeared by 0.1 eV, and their lifetimes, which would smooth peaks and dips, are left out.", "A reflectance is a flat surface's at normal incidence, and the colour is that of its mirror reflection in daylight. They and ε are means over polarisations. The film is free-standing and has that mean ε, and the sunlight is AM1.5G. The sphere is far smaller than the wavelength, and a value for a range is a mean over photon energy.", "The lowest plasmon is taken as the first energy at which ε₁ rises through zero with an ε₂ under 2, or under 5 if that zero is sharp. The strongest peak of energy loss can lie far higher. Over 8 eV ε₁ often grazes zero, so the plasmon can be many eV wide, and another zero could have counted. Its energy hasn't been tested against measurement."], "values": {"unscreened_plasma_energy_of_free_electrons_eV": 2.48, "least_unscreened_plasma_energy_over_polarisations_eV": 1.48, "polarisation_of_plasmon_and_onset": "along c", "lowest_plasmon_eV": 16.57, "interband_onset_eV": null, "reflectance_percent": {"450 nm": 44, "550 nm": 52, "633 nm": 52, "650 nm": 52}, "permittivity_at_633_nm": {"ε1": 3.3, "ε2": 20}, "interband_ε2": {"0.5 eV": 70, "0.75 eV": 36, "1 eV": 33, "1.25 eV": 26, "1.5 eV": 24, "2 eV": 20, "3 eV": 13, "5 eV": 13}, "colour_CIELAB": {"L*": 77, "a*": -2, "b*": 7, "C*": 7}, "sunlight_absorbed_by_an_opaque_piece_percent": 45, "daylight_through_a_10_nm_film_percent": 24, "width_of_hyperbolic_range_eV": 0.0, "absorption_of_a_small_sphere_in_water_um2_per_um3": {"400 to 700 nm": 15, "700 to 1350 nm": 5.4}, "mean_interband_ε2_from_800_to_2500_nm": 34}, "structure": {"cell": {"a": 8.361, "c": 5.723}, "sites": [["Zr", "4d", "1/3", "2/3", 0], ["Zr", "6g", 0.2955, 0, 0.25], ["Ag", "2b", 0, 0, 0], ["Ge", "6g", 0.6295, 0, 0.25]], "relaxed_in": "r²SCAN", "starting_structure": "a guess, made by putting other elements into another crystal's structure, and relaxing or resizing it with learned potentials"}, "ground_state": {"method": "r²SCAN", "program": "dft", "energy_above_hull_meV_per_atom": 100, "magnetic_order": "none"}, "notes_on_the_results": {"notes": ["The free electrons' plasma energy is 2.48 eV (1.5 across c and 3.7 along c). The plasmon is given for light polarised along c, where the crystal conducts best. That polarisation's ε₁ first rises through zero at 1.75 eV, but with an ε₂ of 16 that is too damped to count as a plasmon. The lowest zero that is sharp, or has little loss, is the plasmon at 16.57 eV.", "Up to 8 eV, the mean ε₂ of the transitions between bands has a local peak of 13 at 5.0 eV. For light polarised along c, the ε₂ of the transitions between bands is already over 1 at 0.3 eV, the lowest energy that is looked at, so no onset is given. A clear window, in which it stays under 1 just above the plasmon, is looked for only where the plasmon lies under 5 eV.", "The absorption of a small sphere of it in water has no strong, clear peak between 0.5 and 5 eV, but rises to 37 μm² per μm³ by 5 eV. The sphere's plasmon needs ε₁ near −3.5 and a small ε₂.", "From 0.3 eV, the lowest energy that is looked at, to 1.74 eV, ε₁ is negative for one polarisation and positive for another, and that is the widest of several such stretches. But to count as hyperbolic it has to be larger in size than ε₂ in both, and no such range is 0.05 eV wide. Within that stretch it comes nearest at 0.40 eV, where ε is 27 + 69i across c and −146 + 178i along c."]}, "run_times": {"this_property": ["r²SCAN single point with independent-particle optics (18 atoms, 216 k-points, 272 bands, k·p interpolation between the k-points): 6.0 min on 4 vCPUs (Intel Xeon)."]}}